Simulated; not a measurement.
{"formula": "Bi3InTa4O16", "space_group": "P1", "property": "Seebeck coefficient against doping and temperature", "of": {"carriers": "electrons"}, "method": {"name": "Boltzmann equation at a constant relaxation time, on r²SCAN's bands with spin–orbit coupling", "program": "The DFT code and BoltzTraP2 26.3.1", "known_error": "In our only tests with gaps over 1 eV in r²SCAN, on three oxides and TiCoSb, whose gaps reach 2.2 eV, it fell short of all 14 measured coefficients, typically by a third."}, "notes": ["BoltzTraP2 interpolated the bands from 348 k-points that symmetry leaves distinct, and misses further points near the edges by about 1 meV.", "Each mass is that of one parabolic band with as many electrons and the same conductivity or Seebeck coefficient.", "The values without an axis are for grains of all orientations side by side. In so low a symmetry the axes are the conductivity's principal ones, which are found anew at each doping and temperature.", "While one sign of carrier conducts, the coefficient depends on how the relaxation time changes with energy, and not on its length. The second set of values has scattering in proportion to the density of states, which in doped crystals missed measurements by more, nearly always falling short, and sometimes had the wrong sign.", "The highest power factor is sought among the dopings of 10¹⁷ to 10²¹ per cm³ that give the coefficient the carriers' own sign, and leave the Fermi level within 0.5 eV of the gap.", "Doping only moves the Fermi level in the static crystal's bands, which is crude at 10²¹ per cm³. Phonon drag and polarons are left out, and whether the crystal can be so doped or so heated isn't calculated.", "The remaining notes are on the crystal's structure and ground state.", "With spin–orbit coupling a gap in r²SCAN is usually too narrow, so it needn't be nearer the real one than the gap without."], "values": {"net_doping_per_cm3": [1e+18, 1e+19, 1e+20, 1e+21], "seebeck_coefficient_microvolt_per_K": {"300 K": [-637, -439, -244, -74], "600 K": [-707, -508, -311, -118], "900 K": [-743, -544, -346, -150]}, "seebeck_coefficient_with_scattering_by_density_of_states_microvolt_per_K": {"300 K": [-577, -380, -191, -41], "600 K": [-665, -467, -270, -87], "900 K": [-710, -511, -313, -120]}, "seebeck_coefficient_by_axis_microvolt_per_K": {"best conducting": {"300 K": [-638, -440, -244, -75], "600 K": [-707, -509, -311, -119], "900 K": [-742, -543, -345, -148]}, "second": {"300 K": [-634, -436, -242, -83], "600 K": [-713, -515, -318, -127], "900 K": [-750, -551, -353, -157]}, "third": {"300 K": [-638, -440, -246, -62], "600 K": [-699, -501, -303, -106], "900 K": [-736, -537, -339, -143]}}, "conductivity_over_relaxation_time_1e18_per_ohm_m_s": {"300 K": [0.011, 0.11, 1.1, 7.5], "600 K": [0.0075, 0.075, 0.73, 5.8], "900 K": [0.0055, 0.055, 0.54, 4.5]}, "conductivity_over_relaxation_time_by_axis_1e18_per_ohm_m_s": {"best conducting": {"300 K": [0.014, 0.14, 1.4, 9.6], "600 K": [0.0096, 0.096, 0.93, 7.4], "900 K": [0.007, 0.07, 0.68, 5.7]}, "second": {"300 K": [0.01, 0.1, 0.96, 6.8], "600 K": [0.007, 0.069, 0.68, 5.5], "900 K": [0.0052, 0.052, 0.51, 4.4]}, "third": {"300 K": [0.0091, 0.091, 0.87, 6.1], "600 K": [0.006, 0.06, 0.58, 4.4], "900 K": [0.0042, 0.042, 0.41, 3.3]}}, "fermi_level_above_the_conduction_band_bottom_eV": {"300 K": [-0.13, -0.07, -0.01, 0.09], "600 K": [-0.32, -0.2, -0.08, 0.06], "900 K": [-0.54, -0.36, -0.17, 0.02]}, "conductivity_mass_in_electron_masses": {"300 K": [2.5, 2.5, 2.6, 3.8], "600 K": [3.8, 3.8, 3.9, 4.9], "900 K": [5.2, 5.2, 5.3, 6.3]}, "seebeck_mass_in_electron_masses": {"300 K": [3.0, 3.0, 3.0, 2.6], "600 K": [2.6, 2.6, 2.6, 2.2], "900 K": [2.3, 2.3, 2.3, 2.0]}, "highest_power_factor_over_relaxation_time_1e10_W_per_m_K2_s": {"300 K": 7.3, "600 K": 10, "900 K": 11}, "doping_at_that_power_factor_per_cm3": {"300 K": 2e+20, "600 K": 4e+20, "900 K": 6e+20}, "seebeck_coefficient_at_that_power_factor_microvolt_per_K": {"300 K": -173, "600 K": -188, "900 K": -192}, "gap_of_these_bands_eV": 3.11}, "structure": {"cell": {"a": 5.472, "b": 7.705, "c": 7.649, "alpha": 101.53, "beta": 92.48, "gamma": 90.76}, "sites": [["Bi", "1a", 0, 0, 0], ["Bi", "1a", 0.0399, 0.4874, 0.9434], ["Bi", "1a", 0.5339, 0.7375, 0.7045], ["In", "1a", 0.5663, 0.2466, 0.6493], ["Ta", "1a", 0.0381, 0.938, 0.5003], ["Ta", "1a", 0.0585, 0.4324, 0.4807], ["Ta", "1a", 0.503, 0.8035, 0.1697], ["Ta", "1a", 0.5316, 0.303, 0.1474], ["O", "1a", 0.1329, 0.675, 0.5012], ["O", "1a", 0.192, 0.8975, 0.2681], ["O", "1a", 0.2404, 0.2465, 0.995], ["O", "1a", 0.2803, 0.8009, 0.9305], ["O", "1a", 0.2771, 0.4327, 0.7117], ["O", "1a", 0.347, 0.0137, 0.6253], ["O", "1a", 0.3628, 0.3231, 0.3829], ["O", "1a", 0.4224, 0.558, 0.1527], ["O", "1a", 0.5867, 0.0624, 0.1553], ["O", "1a", 0.7207, 0.8275, 0.3706], ["O", "1a", 0.7168, 0.2862, 0.9218], ["O", "1a", 0.7372, 0.7479, 0.9792], ["O", "1a", 0.8029, 0.4847, 0.6606], ["O", "1a", 0.8545, 0.4011, 0.2671], ["O", "1a", 0.8653, 0.928, 0.7198], ["O", "1a", 0.9151, 0.1717, 0.5035]], "relaxed_in": "r²SCAN", "starting_structure": "a calculated one from the Materials Project"}, "ground_state": {"method": "r²SCAN", "program": "dft", "energy_above_hull_meV_per_atom": 29, "magnetic_order": "none"}, "notes_on_the_results": {"notes": ["The bands have a gap of 3.11 eV, against a gap of 3.37 eV without spin–orbit coupling.", "Within 0.3 eV of their bottom, the conduction bands have minima at a point near k = (0.18, −0.1, 0.46) (2 valleys, in one spin–orbit branch), at a point near k = (0.06, 0.42, −0.23) (2 valleys, in one spin–orbit branch, 0.01 eV higher), at a point near k = (0.39, 0.06, −0.52) (2 valleys, in one spin–orbit branch, 0.27 eV higher) and at a point near k = (0.01, 0.35, −0.5) (2 valleys, in one spin–orbit branch, 0.27 eV higher). Here k is in the reciprocal axes of the conventional cell. Valleys with a barrier of under 15 meV between them count as one. Where the coupling parts the spins, a valley that is named for a point may lie beside it.", "The remaining notes are on the crystal's structure and ground state.", "Without spin–orbit coupling, a wide gap in r²SCAN of an oxide of Bi is typically within about 10% of the measured edge of absorption."]}, "run_times": {"this_property": ["r²SCAN+SOC single point with band energies, 4 runs (24 atoms, 36 k-points): from 59 s (bands at 14 k-points) to 3.6 min (bands at 153 k-points) on 16 vCPUs (Intel Xeon), summing to 9.9 min.", "BoltzTraP2, band interpolation and Boltzmann transport (24 atoms, 30 bands, 348 irreducible k-points): 10 s on 4 vCPUs (AMD EPYC).", "BoltzTraP2, band interpolation and search for valleys (24 atoms, 30 bands, 348 irreducible k-points): 4 s on 4 vCPUs (AMD EPYC).", "Together these used 2.7 vCPU-hours."]}}